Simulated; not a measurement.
{"formula": "YAl", "space_group": "Cmcm", "property": "barrier to an atom's migration", "of": {"atom": "Al", "mechanism": "vacancy", "path": "the easiest"}, "method": {"name": "r²SCAN in a supercell, on paths from nudged elastic bands in the learned potential PET-OMat", "program": "The DFT code, with UPET 0.3.1 and ASE 3.30 for the paths", "known_error": "For vacancies in eight pure metals in our tests, plain r²SCAN missed measured barriers by 0.12 eV on average."}, "notes": ["The barrier is the least energy, above the lowest form of one isolated vacancy, at which the hops that were found join into an endless path. The energy to make the vacancy, its binding to other defects, and zero-point motion are left out.", "The supercell has 48 atoms and repeats every 11.2 Å, with the crystal's lattice held. The vacancy is neutral, since the crystal is a metal.", "The potential's own figures and the size corrections come from structures that the learned potential PET-OMat relaxed and DFT didn't. The potential was trained on PBE.", "Only hops between Al's own sites were tried, though in an alloy a path through another element's may be lower.", "Each energy has its own size correction, for the strain between the defect and its periodic copies, which the potential finds in a cell of 288 atoms.", "PET-OMat takes no spins as input, and learned mostly from parallel ones.", "The search follows a limited number of forms and hops, and can miss a lower path.", "Fixed settings of the search for hops, unless a run says otherwise: BFGS relaxes the defect's forms to 0.015 eV/Å or for 150 steps, whichever comes first. Each hop is first relaxed halfway along, in up to 5 of the roomiest ways past the atoms in between. Only hops that may bear on a barrier, and a few more, get a band, by one of those ways. Another way gets one only if its middle lies below that band's top, so a lower way can be missed. A band starts with 5 to 9 images between its ends, and has springs of 1 eV/Å² and the improved tangent. FIRE moves it to 0.3 eV/Å or for 25 steps, and then, with its top image climbing and looser limits for the others, to 0.04 eV/Å or for 80 steps. A band that passes a resting place is split there. A top image that hasn't settled is then moved on its own, by BFGS. A hop is given up if its ends relax to other places, if over 0.12 eV/Å is left on its top image, or if an atom jumps over 2.2 Å between images. In a larger cell BFGS relaxes each form and saddle to 0.01 eV/Å or for 110 steps, with a saddle kept from moving along its unstable mode, or along its band if none is found. It counts as lost there if its fastest atom's distance to one of its 4 nearest neighbours changes by over 0.3 Å. Any band still running 120 minutes into the search is stopped, and so is any relaxation at 180 minutes.", "Fixed settings of the denser bands in PET-OMat: up to 12 hops that still have no saddle, and may decide the easiest path or the barrier that was asked for, get such bands from two starts, and keep the lower. Those have 7 to 35 images between their ends, whatever number the run has set, and springs of 5 eV/Å². FIRE moves them whole for up to 250 steps, and only then do their top images climb, by BFGS. They are given up 220 minutes into the search, and in this potential the search's other two limits on time are 180 minutes longer than usual.", "Fixed settings of DFT's correction of a hop: it takes up to 10 quasi-Newton steps, which start from the potential's force constants and move no atom over 0.2 Å. They end once the next is predicted to change the energy by under 0.02 eV, or 0.06 after the last that is allowed, and that change is added. A saddle whose first forces reach 0.15 eV/Å (rms) is also tested by a step off it, if any step is left."], "caution": "The crystal's structure or ground state is in some doubt; see the notes after the results.", "structure": {"cell": {"a": 4.372, "b": 11.16, "c": 4.193}, "sites": [["Y", "4c", 0, 0.1407, 0.25], ["Al", "4c", 0, 0.4286, 0.25]], "relaxed_in": "r²SCAN", "starting_structure": "a calculated one from the Materials Project"}, "values": {"barrier_eV": 0.51, "path_crosses_the_crystal": "along c", "hops_calculated_in_DFT": [{"between": "two Al sites", "length_Å": 2.63, "direction": "in the bc plane", "saddle_above_the_lowest_form_eV": 0.51}], "neighbours_of_the_moving_atom": {"at_the_limiting_saddle": "2 Al at 3.07 Å and 4 Y at 3.10 Å", "nearest_other_atom_there": "Y at 4.06 Å", "nearest_Al_there_had_they_not_moved": "3.24 Å", "nearest_Al_when_it_is_on_its_lattice_site": "2 at 2.63 Å"}, "size_correction_in_the_barrier_eV": 0.02, "by_the_learned_potential_alone": {"barrier_eV": 0.41, "energies_along_the_limiting_hop_without_size_correction_eV": [0.0, 0.09, 0.29, 0.39, 0.28, 0.1, 0.0], "limiting_hop_bows_by_Å": 0.0}}, "ground_state": {"method": "r²SCAN", "program": "dft", "energy_above_hull_meV_per_atom": 9, "magnetic_order": "ferromagnetic"}, "notes_on_the_results": {"notes": ["The supercell's net moment is 7.8 μB with the vacancy at rest, and 7.5 at the saddle. Each was started from one pattern of spins, and other states of the spins or orbitals, which weren't searched, could shift the barrier.", "On the potential's vacancy and saddle, r²SCAN found forces of 0.05 eV/Å (rms). Relaxing them in r²SCAN moved atoms by up to 0.06 Å. That took 1 step for the vacancy and 1 step for the saddle.", "Of 7 candidate hops, the potential has a finished band for 6. With no correction for the cell's size, it has the limiting hop's top at 0.39 eV. The lowest hops that this calculation left to the potential are one of 4.37 Å along a, with its top at 2.22 eV; one of 4.19 Å along c, at 2.42 eV; one of 5.01 Å, at 2.72 eV. Those with no finished band include one of 6.06 Å along ⟨101⟩, whose roughly relaxed middle lies at 2.36 eV.", "No barrier is given for all three directions, since the lowest path that was found between Al's own sites needs a hop of 5.01 Å, while Y's lie 3.13 Å from them, so that a cycle of jumps through those, which isn't tried, may be lower.", "In the supercell the potential has 0.39 eV for the saddle that limits its own easiest path, and on the same structures, with no atom moved, a second potential, MACE-MPA-0, has 0.29 eV.", "The remaining notes are on the crystal's structure and ground state.", "The crystal lies 9 meV per atom above another structure of this formula, one built by analogy with a form of TbAl, in space group Pbcm.", "DFT often gives a metal weak moments that the real one lacks, so this one's may not be real."]}, "run_times": {"this_property": ["The learned potential PET-OMat, relaxations and nudged elastic bands for a vacancy's hops, then single points of the smaller cell in MACE-MPA-0 (47 atoms, at least 6 paths, minima and saddles relaxed again with 287 atoms): 11 min on 16 vCPUs (AMD EPYC).", "The learned potential PET-OMat, finite-difference Hessian to precondition DFT's steps, 2 runs (47 atoms): 28 to 29 s each on 4 vCPUs (AMD EPYC).", "r²SCAN single point, 4 runs (47 atoms, 48 k-points, spin-polarised): 86 s to 2.3 min each on 16 vCPUs (AMD EPYC), summing to 7.0 min.", "Together these used 4.8 vCPU-hours."]}}